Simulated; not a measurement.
{"formula": "PbVI4", "space_group": "C2/m", "property": "magnetic ground state among collinear orders", "method": {"name": "r²SCAN+U+rVV10 (U = 1 eV on V)", "program": "dft", "known_error": "On oxides and halides with a U in our tests, it told rightly whether a magnet has a net moment or is an antiferromagnet in 158 of 184, missed measured ordered moments by 0.3 μB on average, and gave an order to 10 of 11 that really have none. Its competing phases and elements may have used any of our builds. Put on one zero, their energies agreed within 0.13 meV per atom in nine of ten, but about one magnetic run in fifty ended in another state."}, "notes": ["The moments are spins alone, and a site's is that within a sphere whose radius is about 0.4 of its atom's shortest bond.", "The values with spin–orbit coupling rest on a further run, with no atom moved and the spins started along c. All the others leave it out.", "In our tests on five chlorides and bromides, the gap in r²SCAN with a U was up to 1.5 eV too narrow.", "With spin–orbit coupling a gap in r²SCAN+U+rVV10 is usually too narrow, so it needn't be nearer the real one than the gap without."], "caution": "Some of these results are doubtful; see the notes after them.", "structure": {"cell": {"a": 16.001, "b": 4.278, "c": 7.711, "beta": 120.47}, "sites": [["Pb", "2a", 0, 0, 0], ["V", "2d", 0, 0.5, 0.5], ["I", "4i", 0.1202, 0, 0.4833], ["I", "4i", 0.3715, 0, 0.0686]], "relaxed_in": "r²SCAN+U+rVV10 (U = 1 eV on V)", "starting_structure": "a calculated one from the Alexandria database"}, "values": {"magnetic_order": "ferromagnetic", "kind_of_order_is_decided_in_this_method": false, "net_moment_μB_per_formula_unit": 3.0, "magnetisation_T": 0.15, "site_moments_μB": {"V": 2.72}, "with_spin_orbit": {"sizes_of_spin_moments_μB": {"V": 2.72}, "net_spin_moment_μB_per_formula_unit": 3.0}, "without_it_on_the_same_k_points": {"sizes_of_spin_moments_μB": {"V": 2.72}, "net_spin_moment_μB_per_formula_unit": 3.0}, "list_of_orders": [{"order": "parallel spins", "energy_meV_per_magnetic_atom": 0}, {"order": "spins opposed in none of the V–V pairs at 4.28 Å, all at 7.71 Å and none at 8.09 Å", "energy_meV_per_magnetic_atom": 0.2}, {"order": "spins opposed in none of the V–V pairs at 4.28 Å, none at 7.71 Å and all at 8.09 Å", "energy_meV_per_magnetic_atom": 0.5}, {"order": "spins opposed in none of the V–V pairs at 4.28 Å, all at 7.71 Å and all at 8.09 Å", "energy_meV_per_magnetic_atom": 0.7}, {"order": "spins opposed in all of the V–V pairs at 4.28 Å, all at 7.71 Å and half at 8.09 Å", "energy_meV_per_magnetic_atom": 8.1}]}, "ground_state": {"method": "r²SCAN+U+rVV10", "program": "dft", "energy_above_hull_meV_per_atom": 33}, "notes_on_the_results": {"notes": ["By their coarse meshes of k-points, the list's energies can be several meV off.", "The magnetic order is undecided, since the lowest states are too close to rank with confidence. One of them has opposed spins and no net moment, and the values are for another.", "This is the lowest state found from 12 collinear starts. The list's distances and energies, per V, are from rougher runs with fewer k-points, on the structure relaxed from parallel spins. With the full k-points, and relaxed only where that promised a gain, the best other state lies 0.2 meV per V higher. The gap depends on the order: in r²SCAN+U+rVV10 and on the same k-points, another state, with opposed spins and no net moment, has a gap that is 0.30 eV wider. In the rougher runs, an opposed order at +0.7 meV per V has a gap in r²SCAN+U+rVV10 that is 0.37 eV wider than parallel spins'. The list leaves out further states, from +3.7 up."]}}